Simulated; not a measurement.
{"formula": "V4MnSi3", "space_group": "I4/mcm", "property": "magnetic moments under pressure", "method": {"name": "r²SCAN, from cells of slightly less and more volume with the shape and atoms relaxed, at 0 K", "program": "dft", "known_error": "In our tests of r²SCAN on three strongly magnetic metals, the net moment's fall with pressure was within 12% of the measured one in two of them, but three times too small in YFe₂, and in 29 crystals whose d ln m/d ln V was 1 or more, another meta-GGA found no magnetic order in half, and typically differed by a factor of two in the rest."}, "notes": ["The remaining notes are on the crystal's structure and ground state.", "r²SCAN can give a metal moments that are too large, or that the real one lacks, and can choose the wrong order."], "caution": "The crystal's structure or ground state is in some doubt; see the notes after the results.", "values": {"log_moment_slope_with_log_volume": 2.54, "hydrostatic_bulk_modulus_GPa": 187}, "structure": {"cell": {"a": 9.29, "c": 4.699}, "sites": [["V", "16k", 0.0785, 0.2233, 0], ["Mn", "4b", 0, 0.5, 0.25], ["Si", "4a", 0, 0, 0.25], ["Si", "8h", 0.1619, 0.6619, 0]], "relaxed_in": "r²SCAN", "starting_structure": "a guess, made by putting other elements into a known structure and scaling its cell"}, "ground_state": {"method": "r²SCAN", "program": "dft", "energy_above_hull_meV_per_atom": 6, "magnetic_order": "antiferromagnetic"}, "notes_on_the_results": {"notes": ["With 2% less and more volume (steps of 0.02 in ln V), and the shape and atoms relaxed, in the same magnetic order, the pressure changes by +3.92 and −3.58 GPa, which is a bulk modulus of 187 GPa. Each 1% of volume changes a by 0.32% and c by 0.36%.", "The integral of the spin density's size, which is 0.44 μB per atom, changes by −4.97% when squeezed and by +5.17% when stretched, so d ln m/d ln V is 2.54.", "The remaining notes are on the crystal's structure and ground state.", "A non-collinear magnetic order, of which none was calculated, is likely to be lower.", "In its magnetic order, a distortion shifts atoms by up to 0.03 Å, which is averaged out in the structure that is given."]}, "run_times": {"this_property": ["r²SCAN relaxation in a fixed cell, 9 runs (32 atoms, 245 k-points, spin-polarised): from 95 s (3 steps) to 7.6 min (5 steps) on 16 vCPUs, summing to 35 min."]}}